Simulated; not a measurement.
{"formula": "MnAl2I6Br2", "space_group": "C2/m", "property": "magnetic ordering temperature, exchange couplings and magnons", "method": {"name": "r²SCAN+U+rVV10 (U = 1.7 eV on Mn) fit to collinear orders' energies, with a classical Monte Carlo", "program": "The DFT code and UppASD 6.0.2", "known_error": "On oxides and fluorides with a U it was mostly too low, and came within a quarter of the measured ordering temperature for 7 of 9 in our first test but only 1 of 11 in a second, where it gave 0.1 to 2 times the measured one, and it was far too high for a ferromagnetic iodide."}, "notes": ["The couplings are from the energies of collinear orders, with the relaxed crystal held. 10 runs were made, in cells of up to 22 atoms. The k-meshes have 12 to 16 points.", "The magnons are from linear spin-wave theory without anisotropy.", "The Curie–Weiss temperature is much rougher than an ordering temperature, and can have the wrong sign where couplings compete.", "A coupling's neighbours are the number of such pairs that an atom of its first site has, on average.", "With the same couplings, quantum spins S would have mean-field and Curie–Weiss temperatures (S + 1)/S times as large as these classical ones.", "With a U the couplings and magnons may still be too strong. Classical spins order too low, which can hide that in the temperature.", "The values leave out spin–orbit coupling.", "The remaining notes are on the crystal's structure and ground state.", "In our tests on five chlorides and bromides, the gap in r²SCAN with a U was up to 1.5 eV too narrow.", "r²SCAN+U+rVV10 can choose the wrong magnetic order, or give one to a crystal that really has none."], "structure": {"cell": {"a": 12.924, "b": 9.865, "c": 6.843, "beta": 99.04}, "sites": [["Mn", "2a", 0, 0, 0], ["Al", "4i", 0.1983, 0, 0.6706], ["I", "4i", 0.1944, 0, 0.2956], ["I", "8j", 0.0975, 0.2031, 0.7827], ["Br", "4i", 0.3708, 0, 0.8047]], "relaxed_in": "r²SCAN+U+rVV10 (U = 1.7 eV on Mn)", "starting_structure": "a calculated one from the Open Quantum Materials Database"}, "values": {"neel_temperature_K": 2.8, "mean_field_temperature_K": 3.9, "curie_weiss_temperature_K": -3.9, "model_keeps_the_order": true, "magnon_bandwidth_meV": 0.4, "fastest_magnon_speed_km_per_s": 0.33, "slowest_magnon_speed_km_per_s": 0.23, "mean_spins_with_what_they_induce_μB": {"Mn": 5.0}, "chief_couplings": [{"pair": "Mn–Mn", "distance_Å": 6.84, "neighbours": 2, "spins": "opposed", "J_meV": -0.17}, {"pair": "Mn–Mn", "distance_Å": 8.13, "neighbours": 4, "spins": "opposed", "J_meV": -0.17}]}, "ground_state": {"method": "r²SCAN+U+rVV10", "program": "dft", "energy_above_hull_meV_per_atom": 16, "magnetic_order": "antiferromagnetic"}, "notes_on_the_results": {"notes": ["They are fitted to E = −Σ J e·e over pairs of unit vectors, so a positive J favours parallel spins. There are 2 couplings, out to 8.1 Å, which take in those of longer bonds. The fit misses the energies by 0.02 meV per spin, where those energies span 1.0 meV per spin.", "All of one atom's couplings add up to: Mn +1.00 meV. In such a sum each counts as positive where it favours this order. In the model, parallel spins lie 1.0 meV per spin above this order, with the structure held.", "In the model this order is stable against every small turn, so no spiral, canting or other order lies lower."]}, "run_times": {"this_property": ["r²SCAN+U+rVV10 single point, 10 runs (22 atoms, spin-polarised): from 11 s (16 k-points) to 25 s (12 k-points) on 16 vCPUs (Intel Xeon), summing to 2.8 min.", "UppASD, classical Heisenberg Monte Carlo temperature scan with the model's ground state and spin waves (2 spins and 6 couplings per cell, supercells of some thousands of spins): 18 s on 16 vCPUs (AMD EPYC).", "Together these used 50 vCPU-minutes."]}}